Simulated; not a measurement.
{"formula": "BiF3", "space_group": "P-3c1", "property": "relaxed structure and formation energy", "method": {"name": "r²SCAN", "program": "dft", "known_error": "On oxides and halides in our tests, it missed measured formation enthalpies by 0.07 eV per atom and volumes by 1% on average. Its competing phases and elements may have used any of our builds. Put on one zero, their energies agreed within 0.13 meV per atom in nine of ten, but about one magnetic run in fifty ended in another state."}, "notes": ["A learned potential took the relaxation's first steps, and DFT finished it. No distortion of lower symmetry was looked for, except any that an order of spins or orbitals brings, so the crystal may be unstable against one.", "The values with spin–orbit coupling rest on a further run, with no atom moved. All the others leave it out. In our tests on four compounds of Pb, formation energies lay 0.12 eV per atom below measured enthalpies on average without the coupling, and 0.03 below with it.", "The hull is built from a list of measured and predicted phases of these elements, in the same method. Most of those were relaxed by a learned potential and then loosely by DFT, which in a few left the potential's cell as it was.", "Without spin–orbit coupling, which lowers free atoms of Tl, Pb, Bi and Po, the cohesive energy is too high.", "A label such as F1 counts that element's sites, in the structure's order.", "The formation energy is relative to rhombohedral Bi and F₂ molecules.", "Without spin–orbit coupling, the gap in r²SCAN of a compound of Pb, Bi or Po can be far wider than the real one, as it is in PbTe and Bi₂Te₃.", "With spin–orbit coupling a gap in r²SCAN is usually too narrow, so it needn't be nearer the real one than the gap without."], "structure": {"cell": {"a": 7.042, "c": 7.173}, "sites": [["Bi", "6f", 0.3456, 0, 0.25], ["F", "2a", 0, 0, 0.25], ["F", "4d", "1/3", "2/3", 0.1811], ["F", "12g", 0.0644, 0.3749, 0.9203]], "relaxed_in": "r²SCAN", "before_relaxation": {"source": "a calculated one from the Materials Cloud three-dimensional crystals database, as copied in the data set Massive Atomic Diversity", "space_group": "P-3c1", "cell": {"a": 7.022, "c": 7.158}, "sites": [["Bi", "6f", 0.3456, 0, 0.25], ["F", "2a", 0, 0, 0.25], ["F", "4d", "1/3", "2/3", 0.181], ["F", "12g", 0.064, 0.3748, 0.9201]]}}, "values": {"formation_energy_eV_per_atom": -2.601, "energy_above_hull_meV_per_atom": 11, "cohesive_energy_eV_per_atom": 3.83, "band_gap_eV": 5.93, "gap_is_direct": false, "least_direct_gap_eV": 6.0, "density_g_per_cm3": 8.6, "volume_Å3_per_atom": 12.84, "magnetic_order": "none", "formation_energy_with_spin_orbit_eV_per_atom": -2.443, "band_gap_with_spin_orbit_eV": 4.8, "least_direct_gap_with_spin_orbit_eV": 4.91, "dimensions_of_bonding": 3, "is_polar": false, "nearest_neighbours_Å": {"Bi–F": 2.36}, "neighbours": {"Bi": "9 F at 2.36 to 2.54 Å [2 more F at 3.03 Å]", "F1": "3 Bi at 2.43 Å", "F2": "3 Bi at 2.36 Å", "F3": "3 Bi (1 at 2.40, 1 at 2.42 and 1 at 2.54 Å)"}, "shortest_distances_of_other_pairs_Å": {"Bi–Bi": 3.99}, "lowest_mixture_of_other_formulas": [{"formula": "Bi2F7", "space_group": "P2_1/m", "share_of_atoms": 0.964, "formation_energy_eV_per_atom": -2.383, "structure_is_by_analogy": true}, {"formula": "Bi", "share_of_atoms": 0.036}], "energy_above_that_mixture_meV_per_atom": -303}, "measured": ["Measured on BiF3 (phase not stated): cohesive energy 3.47 eV per atom (heats of formation).", "Measured on BiF3 (phase not stated): density 8.25 g/cm³ (293 K).", "Measured on BiF3 (cubic, Fm-3m): density 8.3 g/cm³ (298 K).", "Measured on BiF3 (cubic D03 type, Fm-3m): density 8.73 g/cm³.", "Measured on BiF3 (phase not stated): formation enthalpy -910.8 kJ/mol (298 K).", "Measured on BiF3 (phase not stated): formation enthalpy -887 kJ/mol (298 K).", "Measured on BiF3 (Fm-3m): volume 12.10 Å³/atom (295 K, diffraction).", "Measured on BiF3 (Fm-3m): volume 12.09 Å³/atom (295 K, diffraction)."], "notes_on_the_results": {"notes": ["Through its 9 F, Bi shares edges with 6 Bi, and corners with 6 Bi.", "The crystal lies 11 meV per atom above another structure of this formula, in space group Pnma. That structure has a formation energy of −2.612 eV per atom and 13.9 Å³ per atom, and is listed with 16 atoms in its primitive cell. On its own mesh of k-points, that structure's gap is 5.3 eV in r²SCAN.", "No moments survive from a start with parallel spins.", "The band gap is indirect, from a point near k = (0.48, 0, 0.43) to a point near k = (0.33, 0.33, 0.2). The least direct gap lies at a point near k = (0.33, 0.26, 0.32). Here k is in the reciprocal axes of the conventional cell."]}, "run_times": {"relaxation_and_ground_state": ["The learned potential PET-MAD, first guess at the structure, which DFT may not use (24 atoms): 13 s on 4 vCPUs (AMD EPYC).", "r²SCAN single point, 3 runs (24 atoms): from 9 s (3×3×3 k-mesh) to 18 s (144 k-points) on 4 vCPUs (AMD EPYC), summing to 43 s.", "r²SCAN relaxation (24 atoms, 48 k-points, 4 steps): 7 s on 16 vCPUs (AMD EPYC).", "r²SCAN single point with band energies, 3 runs (24 atoms, 48 k-points): from 6 s (bands at 25 k-points) to 10 s (bands at 40 k-points) on 16 vCPUs (AMD EPYC), summing to 25 s.", "r²SCAN single point with band energies, 2 runs (24 atoms, 48 k-points, bands at 15 k-points): 12 to 22 s each on 4 vCPUs.", "r²SCAN+SOC single point with band energies, 2 runs (24 atoms, 3×3×3 k-mesh): 12 s (with a search for the band edges over many further k-points) and 14 s (bands at 12 k-points) on 16 vCPUs (AMD EPYC).", "Together these used 21 vCPU-minutes."]}}